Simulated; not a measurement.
{"material": "R-3m SrSn₂As₂(0001) on Cmcm Y₃Ge₄(001)", "family": "joints between two conductors", "design": {"substrate": "Y3Ge4", "film": "SrSn2As2", "fit": 1}, "method": "One abrupt interface between two stoichiometric slabs in vacuum, at 0 K, with the film strained to the substrate. Indices are on the axes of each space group's standard setting. Each crystal was relaxed beforehand in r²SCAN+rVV10 in VASP. The learned potential PET-MAD ranked its faces and endings, and with D3 chose the arrangement, and but for magnetic metals and some other magnets set the film's thinning and inner displacements and each slab's far face, which DFT holds as they are. r²SCAN+rVV10 in our DFT code (PAW, 480 eV, dipole correction) relaxed up to 6 Å on each side of the interface, and the same atoms of each slab alone, for up to three pairs of endings. The values are those of the pair with the highest work of separation less the cost of its two cuts, which is the potential's less what the bare slabs gain in DFT.", "check_against_measurements": {"summary": "The works were compared with published values for 30 pairs. The 6 pairs of solid elements, whose values rest on estimated surface energies, were 0.27 J/m² off (root mean square), but the 24 of a metal on a carbide, nitride or boride, mostly measured as liquid drops and then raised by 28% (the median by which the solid metals' calculated surface energies exceed their liquids' measured surface tensions), were 1.3 J/m² too high on average, and their differences hardly beat predicting none (1.15 against 1.26 J/m²). The work functions of 41 faces, nearly all of elements, were 0.31 eV off, and 0.11 eV too low on average. Works between other compounds, and the distance, are unchecked. About a fifth of the library was added after this comparison: most of its magnets, ordered alloys and semimetals, every crystal of over 24 atoms, and those with Pr, Nd or a noble gas.", "properties": {"work of separation": {"bar": "missed, with an error in a change of 1.18 J/m², against a bar of 0.45 and 1.44 for predicting no change", "least_change_taken_as_resolved": "1.45 J/m²"}, "contact potential": {"bar": "missed, with an error in a change of 0.41 eV, against a bar of 0.30 and 0.82 for predicting no change", "least_change_taken_as_resolved": "0.45 eV"}}}, "warnings": ["Nothing tests how far the two crystals would react in time, or whether this interface could be grown. Other faces, endings or oxygen contents can give very different values."], "caution": "Some of these results are doubtful; see the notes after them.", "substrate": {"formula": "Y3Ge4", "space_group": "Cmcm", "lattice_lengths_A": [4.066, 10.633, 14.208], "face": "(001)", "cells_in_the_ending": 1, "outer_planes_before_relaxing": "YGe, YGe at 2.2 Å", "on_the_relaxed_bare_face": "each element's outermost atom lies at a depth of 0.0 Å for Ge and 0.0 Å for Y", "bare_work_function_eV": 2.99}, "film": {"formula": "SrSn2As2", "space_group": "R-3m", "lattice_lengths_A": [4.23, 4.23, 26.685], "face": "(0001)", "cells_in_the_ending": 1, "outer_planes_before_relaxing": "Sn, As at 1.4 Å", "on_the_relaxed_bare_face": "each element's outermost atom lies at a depth of 0.0 Å for Sn, 1.4 Å for As and 3.5 Å for Sr", "note": "The lattice lengths are the unstrained crystal's, and the bare levels the strained film's.", "bare_work_function_eV": 3.67}, "fit": "6 cells of SrSn₂As₂(0001) on 4 of Y₃Ge₄(001), with [1-210] along [100], in 86.5 Å² and 116 atoms; the film is strained by −3.2% and −3.9% in the plane and +4.2% along its normal", "values": {"work_of_separation_J_per_m2": 0.79, "shortest_distance_across_A": 2.87, "contact_potential_eV": 0.68}, "standard_errors": {"contact_potential_eV": 0.17}, "definitions": {"work_of_separation_J_per_m2": "The energy to part the interface into two relaxed slabs, with the film still strained.", "shortest_distance_across_A": "The shortest distance between an atom of the substrate and one of the film.", "contact_potential_eV": "The film's work function less the substrate's, on the bare faces that join.", "standard_errors": "Rough allowances for tied endings, a field in a slab, charge in r²SCAN's bands or a semimetal's gap on the k-mesh. They aren't statistical, and leave out the method's own error."}, "search": ["the learned potential PET-MAD, with D3's dispersion, relaxed 48 placings of 3 pairs of endings, and has a work of separation of 0.95 J/m² for this one", "Y₃Ge₄ ends, before relaxing and in one cell of its face, in YGe, YGe at 2.2 Å", "SrSn₂As₂ ends, before relaxing and in one cell of its face, in Sn, As at 1.4 Å"], "other_endings": ["in the same DFT with Y₃Ge₄ ending in Ge, YGe at 1.5 Å, which ranks 0.12 J/m² behind: contact potential −0.79 eV and work of separation 0.62 J/m², with a bare work function of 4.46 eV for Y₃Ge₄ and Sn–Ge nearest across (its joined cell's furthest atom, of Ge, moved 0.53 Å)", "in the same DFT with Y₃Ge₄ ending in YGe, Ge at 1.5 Å, YGe at 3.0 Å, which ranks 0.14 J/m² behind: contact potential −0.42 eV and work of separation 0.73 J/m², with a bare work function of 4.09 eV for Y₃Ge₄ and Sn–Ge nearest across (its joined cell's furthest atom, of Ge, moved 0.48 Å)"], "bonding": "shortest distance across 2.87 Å (Sn–Ge, the film's atom first); contacts within 1.17 times their covalent radii and 0.7 Å of both atoms' shortest: Sn–Ge 3.5 per nm² at 2.87–2.90 Å, Sn–Y 10.4 per nm² at 3.02–3.57 Å, As–Y 1.2 per nm² at 3.56 Å", "structure": {"cell_A": [[4.066, 0.0, 0.0], [0.0, 21.267, 0.0], [0.0, 0.0, 44.8]], "symbols": "Ge Y Ge Y Ge Ge Y Ge Y Ge Y Ge Ge Y Ge Y Ge Y Ge Ge Y Ge Y Ge Y Ge Ge Y Ge Y Ge Y Ge Ge Y Ge Y Ge Y Ge Ge Y Ge Y Ge Y Ge Ge Y Ge Y Ge Y Ge Ge Y Sn As Sr As Sn Sn As Sr As Sn Sn As Sr As Sn Sn As Sr As Sn Sn As Sr As Sn Sn As Sr As Sn Sn As Sr As Sn Sn As Sr As Sn Sn As Sr As Sn Sn As Sr As Sn Sn As Sr As Sn Sn As Sr As Sn", "substrate_atoms": 56, "positions_from_the_learned_potential_A": [[0.0, 10.05, 6.76], [2.03, 12.39, 7.86], [4.06, 14.69, 8.1], [2.03, 15.45, 10.12], [0.0, 13.0, 10.02], [0.0, 14.67, 12.07], [2.03, 12.44, 12.24], [0.0, 10.63, 13.62], [4.07, 14.15, 14.97], [2.03, 11.89, 15.16], [0.0, 11.16, 17.22], [2.03, 13.59, 17.11], [2.03, 12.0, 19.2], [0.0, 14.17, 19.15], [2.03, 15.37, 6.76], [0.0, 17.7, 7.86], [2.03, 20.0, 8.1], [4.07, 20.77, 10.12], [2.04, 18.32, 10.02], [2.03, 19.99, 12.07], [4.07, 17.75, 12.24], [2.03, 15.95, 13.62], [2.03, 19.51, 14.99], [4.07, 17.26, 15.1], [2.03, 16.49, 17.07], [0.0, 18.88, 17.14], [4.07, 17.21, 19.07], [2.04, 19.38, 19.24], [0.0, 20.69, 6.76], [2.03, 1.75, 7.86], [4.06, 4.05, 8.1], [2.03, 4.82, 10.12], [0.0, 2.37, 10.02], [0.0, 4.04, 12.07], [2.03, 1.8, 12.24], [0.0, 0.0, 13.62], [4.07, 3.54, 15.03], [2.03, 1.33, 15.22], [0.0, 0.55, 17.2], [2.03, 2.95, 17.33], [2.03, 1.26, 19.27], [4.07, 3.43, 19.62], [2.03, 4.74, 6.76], [0.0, 7.07, 7.86], [2.03, 9.37, 8.1], [4.07, 10.13, 10.12], [2.04, 7.68, 10.02], [2.03, 9.36, 12.07], [4.07, 7.12, 12.24], [2.03, 5.32, 13.62], [2.03, 8.83, 15.02], [0.0, 6.6, 15.19], [2.03, 5.84, 17.23], [4.07, 8.24, 17.29], [4.06, 6.54, 19.2], [2.03, 8.76, 19.4], [2.03, 11.65, 38.04], [2.03, 9.29, 36.6], [4.06, 10.48, 34.61], [2.03, 11.67, 32.56], [4.06, 12.85, 31.15], [4.06, 10.49, 28.8], [2.03, 11.67, 27.39], [2.03, 9.28, 25.46], [4.06, 10.57, 23.6], [2.03, 11.52, 22.03], [4.07, 15.2, 38.04], [4.06, 12.83, 36.6], [2.03, 14.02, 34.61], [4.06, 15.21, 32.56], [2.03, 16.39, 31.15], [2.03, 14.03, 28.8], [4.06, 15.21, 27.39], [4.06, 12.88, 25.49], [2.03, 13.95, 23.39], [4.07, 15.19, 22.12], [2.03, 18.74, 38.04], [2.03, 16.38, 36.6], [4.06, 17.57, 34.61], [2.03, 18.75, 32.56], [4.06, 19.94, 31.15], [4.06, 17.58, 28.8], [2.03, 18.76, 27.39], [2.03, 16.37, 25.47], [4.06, 17.48, 23.49], [2.03, 18.69, 22.17], [4.07, 1.02, 38.04], [4.06, 19.92, 36.6], [2.03, 21.11, 34.61], [4.06, 1.03, 32.56], [2.03, 2.21, 31.15], [2.03, 21.12, 28.8], [4.06, 1.03, 27.39], [4.06, 19.99, 25.3], [2.03, 21.15, 23.19], [4.06, 0.22, 21.16], [2.03, 4.56, 38.04], [2.03, 2.2, 36.6], [4.06, 3.39, 34.61], [2.03, 4.58, 32.56], [4.06, 5.76, 31.15], [4.06, 3.4, 28.8], [2.03, 4.58, 27.39], [2.03, 2.23, 25.2], [4.06, 3.42, 23.08], [2.03, 4.67, 21.82], [4.07, 8.11, 38.04], [4.06, 5.74, 36.6], [2.03, 6.93, 34.61], [4.06, 8.12, 32.56], [2.03, 9.3, 31.15], [2.03, 6.94, 28.8], [4.06, 8.12, 27.39], [4.06, 5.75, 25.27], [2.03, 7.08, 23.06], [0.0, 8.47, 21.89]], "relaxed_positions_A": [[0.0, 10.05, 6.76], [2.03, 12.39, 7.86], [4.06, 14.69, 8.1], [2.03, 15.45, 10.12], [0.0, 13.0, 10.02], [0.0, 14.67, 12.07], [2.03, 12.44, 12.24], [0.0, 10.63, 13.62], [4.07, 14.11, 14.96], [2.03, 11.85, 15.16], [-0.0, 11.13, 17.21], [2.03, 13.55, 17.11], [2.03, 12.01, 19.22], [-0.0, 14.15, 19.14], [2.03, 15.37, 6.76], [0.0, 17.7, 7.86], [2.03, 20.0, 8.1], [4.07, 20.77, 10.12], [2.04, 18.32, 10.02], [2.03, 19.99, 12.07], [4.07, 17.75, 12.24], [2.03, 15.95, 13.62], [2.03, 19.46, 14.97], [4.07, 17.21, 15.1], [2.03, 16.44, 17.06], [-0.0, 18.82, 17.15], [4.07, 17.2, 19.1], [2.03, 19.34, 19.25], [0.0, 20.69, 6.76], [2.03, 1.75, 7.86], [4.06, 4.05, 8.1], [2.03, 4.82, 10.12], [0.0, 2.37, 10.02], [0.0, 4.04, 12.07], [2.03, 1.8, 12.24], [0.0, 0.0, 13.62], [4.07, 3.48, 15.04], [2.03, 1.27, 15.19], [-0.0, 0.49, 17.16], [2.03, 2.93, 17.36], [2.03, 1.22, 19.26], [4.07, 3.4, 19.61], [2.03, 4.74, 6.76], [0.0, 7.07, 7.86], [2.03, 9.37, 8.1], [4.07, 10.13, 10.12], [2.04, 7.68, 10.02], [2.03, 9.36, 12.07], [4.07, 7.12, 12.24], [2.03, 5.32, 13.62], [2.03, 8.79, 15.0], [-0.0, 6.56, 15.2], [2.03, 5.8, 17.22], [4.07, 8.21, 17.29], [4.07, 6.53, 19.24], [2.03, 8.74, 19.39], [2.03, 11.69, 38.09], [2.03, 9.32, 36.65], [4.06, 10.51, 34.66], [2.03, 11.7, 32.61], [4.06, 12.88, 31.2], [4.07, 10.52, 28.85], [2.03, 11.7, 27.44], [2.03, 9.33, 25.49], [4.06, 10.59, 23.66], [2.03, 11.5, 22.04], [4.07, 15.23, 38.09], [4.07, 12.87, 36.65], [2.03, 14.06, 34.66], [4.06, 15.24, 32.61], [2.03, 16.43, 31.2], [2.03, 14.07, 28.85], [4.06, 15.25, 27.44], [4.06, 12.91, 25.52], [2.03, 13.95, 23.4], [4.06, 15.21, 22.12], [2.03, 18.78, 38.09], [2.03, 16.41, 36.65], [4.06, 17.6, 34.66], [2.03, 18.79, 32.61], [4.06, 19.97, 31.2], [4.07, 17.61, 28.85], [2.03, 18.79, 27.44], [2.03, 16.39, 25.49], [4.06, 17.49, 23.51], [2.03, 18.77, 22.21], [4.07, 1.05, 38.09], [4.07, 19.96, 36.65], [2.03, 21.15, 34.66], [4.06, 1.07, 32.61], [2.03, 2.25, 31.2], [2.03, 21.15, 28.85], [4.06, 1.07, 27.44], [4.06, 20.01, 25.32], [2.03, 21.2, 23.27], [4.07, 0.32, 21.12], [2.03, 4.6, 38.09], [2.03, 2.23, 36.65], [4.06, 3.42, 34.66], [2.03, 4.61, 32.61], [4.06, 5.79, 31.2], [4.07, 3.43, 28.85], [2.03, 4.61, 27.44], [2.03, 2.26, 25.26], [4.06, 3.46, 23.18], [2.03, 4.67, 21.89], [4.07, 8.14, 38.09], [4.07, 5.78, 36.65], [2.03, 6.97, 34.66], [4.06, 8.16, 32.61], [2.03, 9.34, 31.2], [2.03, 6.98, 28.85], [4.06, 8.16, 27.44], [4.06, 5.8, 25.3], [2.03, 7.09, 23.12], [-0.0, 8.45, 21.94]], "largest_force_eV_per_A": 0.034}, "notes_on_the_results": {"warnings": ["SrSn₂As₂ has few states at its Fermi level, which its faces, strain or doping can therefore move, and it's calculated without spin–orbit coupling. On this k-mesh its slab shows a gap of 0.35 eV, within which that level is unsure, and the standard errors allow half of it."]}, "run_times": ["structure search with the learned potential PET-MAD and D3 (116 atoms): 140 s on 16 vCPUs (AMD EPYC).", "r²SCAN+rVV10 relaxation of a slab in our DFT code, 7 runs (56 to 116 atoms): 118 to 684 s each on 16 vCPUs (Intel Xeon).", "r²SCAN+rVV10 single point of a slab in our DFT code, 3 runs (116 atoms): 194 to 376 s each on 60 vCPUs (AMD EPYC, Intel Xeon).", "r²SCAN+rVV10 single point of a slab in our DFT code, 4 runs (56 to 60 atoms): 84 to 233 s each on 16 vCPUs (Intel Xeon)."]}